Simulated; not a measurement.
{"formula": "Fe5Ga3Sn2", "space_group": "Cmcm", "property": "plasma frequency and Fermi velocity", "method": {"name": "r²SCAN", "program": "The DFT code and BoltzTraP2 26.3.1", "known_error": "In our tests on 28 metals, its plasma frequencies missed the measured ones by 13% in the median and were mostly too high, most of all in the magnets Fe and FeSn, at 1.7 and 2.6 times the measured."}, "notes": ["BoltzTraP2 interpolated the bands from 875 irreducible k-points. The sums over the Fermi surface are at 300 K, without spin–orbit coupling. The plasma frequency is Drude's, unscreened. All electrons are taken to have one mean free path λ, which isn't calculated. Correlations that make electrons heavier are left out.", "These are the figures of the magnetic order that is given, and can change much with that order.", "The remaining notes are on the crystal's structure and ground state.", "r²SCAN puts the magnetic metals Cr, Fe and Co too low in energy beside many of their compounds, so one that has been made can seem unstable, most of all where that element is among its competing phases. r²SCAN puts grey tin, the reference for Sn, about 0.1 eV per atom too far below white tin, the metal (against the real difference in Mehl et al., arXiv:2010.07168). So a metal's formation energy can be about 0.1 eV too high for each Sn atom, as our fit to measured intermetallics also finds, with a wide scatter. That changes its energy above the hull only where elemental Sn is a competing phase.", "r²SCAN can give a metal moments that are too large, or that the real one lacks, and can choose the wrong order."], "structure": {"cell": {"a": 4.272, "b": 12.215, "c": 11.739}, "sites": [["Fe", "4c", 0, 0.3354, 0.25], ["Fe", "8f", 0, 0.1523, 0.1324], ["Fe", "8f", 0, 0.4754, 0.6112], ["Ga", "4a", 0, 0, 0], ["Ga", "8f", 0, 0.3224, 0.0245], ["Sn", "4c", 0, 0.7084, 0.25], ["Sn", "4c", 0, 0.9629, 0.25]], "relaxed_in": "r²SCAN", "starting_structure": "a guess, made by putting other elements into another crystal's structure, and relaxing or resizing it with learned potentials"}, "values": {"plasma_frequency_eV": 4.03, "rms_fermi_velocity_1e5_m_per_s": 4.31, "resistivity_times_mean_free_path_1e-16_ohm_m2": 17.1, "lowest_plasma_frequency_eV": 3.39, "highest_plasma_frequency_eV": 4.94, "resistivity_times_mean_free_path_along_best_axis_1e-16_ohm_m2": 12.1, "resistivity_times_mean_free_path_along_worst_axis_1e-16_ohm_m2": 22.3, "spin_polarisation_of_current_percent": 69}, "ground_state": {"method": "r²SCAN", "program": "dft", "energy_above_hull_meV_per_atom": 130, "magnetic_order": "ferromagnetic"}, "notes_on_the_results": {"notes": ["The plasma frequency is 4.94 eV along a, 3.58 along b and 3.39 along c, with a root mean square of 4.03.", "The resistivity times λ is 12.1 × 10⁻¹⁶ Ω m² along a, 20.9 along c and 22.3 along b, with a harmonic mean of 17.1.", "The mean plasma frequency is 3.71 eV for the majority spin and 1.58 eV for the minority spin, which add in squares. In these sums the two spins have 0.14 and 0.37 states per eV and atom, with root-mean-square velocities of 7.48 and 2.00 × 10⁵ m/s. With one relaxation time, the current's spin polarisation is 69%, in favour of the majority spin."]}, "run_times": {"this_property": ["r²SCAN single point with band energies, 10 runs (20 atoms, 288 k-points, spin-polarised): from 44 s (bands at 66 k-points) to 2.2 min (bands at 320 k-points) on 16 vCPUs (AMD EPYC), summing to 14 min.", "BoltzTraP2, band interpolation and Boltzmann transport, 4 runs (20 atoms): from 7 s (19 bands, 66 irreducible k-points) to 16 s (20 bands, 875 irreducible k-points) on 4 vCPUs (AMD EPYC), summing to 47 s.", "Together these used 3.8 vCPU-hours."]}}